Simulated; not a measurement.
{"material": "amorphous SiO₂/largely crystalline HfO₂ with an oxide layer of 75% Al and 25% Ho", "family": "dipole layers between amorphous silica and largely crystalline hafnia", "design": {"dopant": "Al", "codopant": "Ho", "share": 25}, "added_cations_1e14_per_cm2": {"Al": 5.44, "Ho": 1.81}, "method": "Learned potentials made this structure. NEP89 quenched the two films, and PET-MAD relaxed them, and then, with every mass set to 25 u, melted the middle of the stack at 5000 K, held it at 3200 K for 4.5 ps, cooled it to 1400 K in 9 ps and then to 100 K, and relaxed it. r²SCAN in our DFT code at 500 eV (PAW, Γ point, dipole correction) then relaxed it for up to 12 steps, towards 0.12 eV/Å. Atoms tagged 0 stayed where the potentials put them, and those tagged 2 moved as one body. The undoped stacks' and crystalline oxides' values were calculated beforehand in our DFT code, with the same PAW files. A threshold shift is the vacuum step of a blank, which is the same stack with a layer of HfO₂, less this stack's. The learned potential is poor for open 4f shells, so it melted Y in place of Ho, and only the DFT relaxation tells the two apart. There Ho is trivalent, with its 4f electrons held in the core, so their levels are left out of the gap.", "check_against_measurements": "This method missed its check: for six elements, differences between mean shifts were 0.32 V off, where 0.25 was allowed and predicting no change gives 0.44. That supports a large change's direction, and not its size. The other quantities are unchecked. Measured with Al alone, in other stacks: +40 mV for each 10¹⁴/cm² (Suarez-Segovia et al., IEEE Electron Device Letters), and +0.12 V for 0.56 nm of its oxide (Zheng et al., IEEE Transactions on Electron Devices, 2022). No measured shift was compared for Ho.", "limits": "There is no silicon channel, gate metal or fixed charge, and the layer was put at the interface by hand. The potentials have no explicit long-range electrostatics. PET-MAD's energies favour large dipoles more than r²SCAN's do, so it probably exaggerates differences between layers. The slab's free faces can set its gap. The melt's height is fixed by an assumed volume for each oxide, which the added thickness mostly repeats.", "note": "This is one small glass. Its step scatters from glass to glass by 0.6 to 1.2 V, depending on the layer, so only the mean of many is a prediction. A state's shares are as our DFT code divides it among the atoms, and another division would give other shares.", "caution": "Some of these results are doubtful; see the notes after them.", "zero_of_the_shifts": "The blank only adds HfO₂ to HfO₂, which should shift nothing, yet its vacuum step lies 0.26 ± 0.05 V from that of the stack with no layer, for an unknown cause. So the zero of these shifts is unsure by about that much, and those from the blank were mostly more negative than the measured ones.", "threshold_shift_of_all_cells_V": {"mean": 0.084, "standard_error": 0.072, "cells": 127, "mean_from_the_stack_with_no_layer": 0.348}, "r2SCAN": {"vacuum_step_hafnia_less_silica_eV": -1.156, "slab_gap_eV": 4.029, "highest_filled_state_shares": {"O": 0.95, "Si": 0.0, "Hf": 0.01, "Al": 0.04, "Ho": 0.0}, "lowest_empty_state_shares": {"O": 0.5, "Si": 0.01, "Hf": 0.45, "Al": 0.02, "Ho": 0.02}, "threshold_shift_V": -0.666, "largest_force_left_eV_per_angstrom": 0.078, "dopants": {"Al": {"effective_coordination_number": 4.14, "oxygen_bond_angstrom": 1.779, "share_of_its_oxygens_on_Si": 0.25, "share_of_its_oxygens_on_Hf": 0.79}, "Ho": {"effective_coordination_number": 4.76, "oxygen_bond_angstrom": 2.269, "share_of_its_oxygens_on_Si": 0.0, "share_of_its_oxygens_on_Hf": 1.0}}, "Si_O_Si_bridges": 44, "oxygens_on_one_Si": 8, "O_O_bonds": 0}, "structure_from_the_learned_potentials": {"cell_angstrom": [10.5, 10.5, 29.0], "elements": "O O Si O O O O O O Si Si Si Si O O Si O Si O O O Si Si O O Si O O Si O O O O Si O Si Si O O Si O O O O O O O O Si O O O Si O O O O Si Si Si Si O Si Si O O O O O Si O O Hf O O Hf O Hf Hf O O O Hf Hf O O Hf O Hf O Hf O O O Hf O Hf O O O O O Hf O O O O O O O O O O O O O O O O Hf O O Hf Hf O O O Hf O O Hf Hf O O O Hf O O Hf Hf O Hf Hf Hf Al O Al O O Ho O Ho O O O O O O Al O Al Al O Al", "tags": "11001001010010001110111011101010100111100110100101100101011000010011101021212121212121112222221211111221222211121111211111121122221122221221212211111111111111111111", "positions_angstrom": [[0.458, 5.1, 10.156], [4.31, 8.518, 10.049], [0.344, 5.976, 6.369], [9.718, 9.804, 5.558], [2.988, 2.127, 8.848], [4.152, 6.838, 8.056], [7.251, 0.693, 5.442], [8.906, 3.376, 10.749], [0.529, 8.757, 7.676], [6.975, 0.035, 11.456], [0.458, 9.596, 9.049], [3.5, 6.407, 6.629], [2.031, 5.354, 10.54], [6.832, 5.11, 6.919], [0.654, 3.058, 8.101], [5.507, 4.121, 6.788], [6.937, 0.014, 9.867], [9.595, 9.283, 11.531], [8.3, 5.503, 9.408], [6.113, 8.684, 8.062], [3.77, 2.99, 13.496], [3.934, 3.39, 9.328], [9.376, 4.932, 10.508], [4.323, 5.068, 6.172], [10.319, 8.503, 12.729], [2.868, 8.426, 10.808], [2.6, 4.72, 11.928], [5.189, 3.599, 8.296], [1.374, 2.006, 9.078], [5.562, 2.706, 5.916], [9.285, 5.644, 11.974], [8.28, 10.356, 7.645], [7.526, 1.453, 12.007], [6.818, 10.139, 8.329], [4.544, 0.043, 5.526], [4.044, 3.984, 12.259], [9.058, 5.019, 13.45], [5.662, 8.825, 14.066], [9.775, 8.877, 9.947], [5.759, 1.071, 6.079], [3.595, 9.379, 7.676], [10.022, 7.194, 15.317], [4.466, 3.206, 10.857], [9.48, 6.137, 7.299], [5.463, 10.367, 11.986], [8.721, 3.647, 7.65], [3.735, 7.748, 5.667], [1.8, 9.386, 10.054], [0.486, 8.895, 6.042], [1.155, 2.276, 10.666], [8.613, 9.284, 15.05], [1.92, 6.02, 6.847], [4.563, 8.34, 8.48], [10.028, 2.275, 12.84], [1.916, 9.595, 5.598], [2.932, 4.688, 9.356], [0.292, 7.362, 5.473], [4.605, 9.543, 13.071], [8.589, 2.628, 12.153], [8.717, 0.44, 6.174], [3.476, 9.358, 6.048], [0.119, 4.393, 5.89], [10.071, 3.192, 6.885], [0.649, 1.454, 11.973], [9.642, 1.796, 6.172], [0.574, 0.648, 8.672], [3.344, 8.802, 12.35], [5.227, 4.974, 12.716], [8.054, 3.708, 13.249], [8.234, 5.179, 7.786], [10.213, 0.272, 11.428], [5.866, 0.78, 7.675], [6.577, 5.96, 22.031], [10.352, 4.756, 14.355], [4.828, 7.073, 21.74], [7.73, 7.474, 15.433], [6.576, 4.587, 23.503], [2.987, 7.297, 18.29], [1.33, 3.296, 23.131], [6.613, 0.161, 19.886], [3.079, 4.587, 23.502], [6.897, 2.858, 19.804], [8.328, 8.546, 23.127], [5.273, 3.854, 19.518], [1.331, 9.801, 21.544], [8.004, 9.364, 11.908], [6.359, 7.106, 18.325], [3.231, 3.581, 18.986], [3.077, 5.96, 22.029], [3.077, 9.837, 23.503], [10.078, 0.713, 22.027], [10.078, 4.589, 23.504], [3.078, 2.146, 23.558], [6.578, 7.396, 23.556], [9.708, 7.177, 18.506], [1.329, 4.551, 21.547], [0.933, 5.71, 15.759], [10.264, 5.876, 19.795], [6.236, 5.625, 19.636], [5.422, 3.07, 17.642], [8.451, 0.263, 18.111], [8.326, 4.551, 21.548], [8.328, 3.296, 23.131], [2.353, 9.206, 18.33], [10.078, 2.148, 23.555], [3.077, 7.396, 23.554], [4.828, 1.824, 21.741], [10.078, 7.399, 23.555], [8.13, 6.553, 17.195], [2.868, 5.682, 15.295], [7.822, 8.112, 19.218], [8.326, 9.801, 21.543], [0.775, 9.85, 15.281], [9.824, 0.708, 20.013], [6.825, 1.021, 15.737], [3.063, 0.611, 19.932], [8.327, 7.075, 21.74], [2.743, 6.087, 19.804], [5.79, 6.484, 15.102], [5.559, 10.031, 15.774], [3.452, 8.369, 16.11], [6.449, 8.514, 16.708], [1.134, 10.405, 19.398], [6.578, 0.71, 22.031], [0.858, 0.667, 17.573], [4.465, 6.184, 17.398], [10.077, 9.839, 23.497], [1.329, 8.546, 23.127], [4.828, 9.798, 21.546], [1.329, 1.828, 21.74], [8.624, 2.227, 19.076], [1.354, 4.397, 19.307], [4.829, 4.549, 21.545], [6.579, 2.146, 23.557], [6.578, 9.837, 23.502], [4.828, 8.544, 23.13], [1.029, 6.927, 17.524], [8.328, 1.827, 21.74], [3.078, 0.71, 22.031], [2.326, 10.267, 16.46], [1.328, 7.076, 21.739], [4.768, 10.182, 19.332], [10.077, 5.961, 22.031], [4.829, 3.295, 23.129], [8.406, 9.774, 19.643], [7.873, 5.91, 14.126], [3.019, 1.562, 14.011], [5.947, 3.752, 15.273], [10.21, 8.899, 19.28], [3.532, 3.63, 16.621], [2.26, 6.944, 10.693], [9.217, 0.633, 16.243], [1.828, 1.014, 12.919], [4.016, 0.082, 14.256], [2.718, 1.708, 15.755], [1.384, 4.366, 17.186], [4.437, 0.131, 17.337], [10.33, 3.184, 19.305], [6.684, 2.694, 16.418], [8.342, 2.685, 17.108], [6.212, 5.022, 14.14], [10.236, 8.717, 14.45], [4.775, 8.224, 19.046], [4.195, 6.816, 15.69]]}, "structure_after_r2SCAN": {"cell_angstrom": [10.5, 10.5, 29.0], "elements": "O O Si O O O O O O Si Si Si Si O O Si O Si O O O Si Si O O Si O O Si O O O O Si O Si Si O O Si O O O O O O O O Si O O O Si O O O O Si Si Si Si O Si Si O O O O O Si O O Hf O O Hf O Hf Hf O O O Hf Hf O O Hf O Hf O Hf O O O Hf O Hf O O O O O Hf O O O O O O O O O O O O O O O O Hf O O Hf Hf O O O Hf O O Hf Hf O O O Hf O O Hf Hf O Hf Hf Hf Al O Al O O Ho O Ho O O O O O O Al O Al Al O Al", "tags": "11001001010010001110111011101010100111100110100101100101011000010011101021212121212121112222221211111221222211121111211111121122221122221221212211111111111111111111", "positions_angstrom": [[0.332, 5.265, 10.073], [4.301, 8.52, 10.048], [0.344, 5.976, 6.369], [9.718, 9.804, 5.558], [2.964, 2.13, 8.868], [4.152, 6.838, 8.056], [7.251, 0.693, 5.442], [8.839, 3.531, 10.671], [0.529, 8.757, 7.676], [6.87, 0.168, 11.427], [0.458, 9.596, 9.049], [3.5, 6.407, 6.629], [1.914, 5.389, 10.456], [6.832, 5.11, 6.919], [0.654, 3.058, 8.101], [5.507, 4.121, 6.788], [6.892, 0.076, 9.845], [9.46, 9.383, 11.53], [8.178, 5.61, 9.352], [6.113, 8.684, 8.062], [3.591, 3.074, 13.468], [3.889, 3.424, 9.303], [9.261, 5.096, 10.459], [4.323, 5.068, 6.172], [10.073, 8.649, 12.822], [2.856, 8.433, 10.796], [2.319, 4.649, 11.838], [5.189, 3.599, 8.296], [1.349, 2.013, 9.089], [5.562, 2.706, 5.916], [9.046, 5.899, 11.859], [8.28, 10.356, 7.645], [7.398, 1.606, 11.93], [6.818, 10.139, 8.329], [4.544, 0.043, 5.526], [3.805, 4.043, 12.2], [8.555, 5.337, 13.298], [5.536, 9.056, 14.119], [9.758, 8.92, 9.976], [5.759, 1.071, 6.079], [3.595, 9.379, 7.676], [9.396, 7.473, 15.4], [4.358, 3.264, 10.852], [9.48, 6.137, 7.299], [5.355, 10.491, 11.95], [8.721, 3.647, 7.65], [3.735, 7.748, 5.667], [1.784, 9.392, 10.054], [0.486, 8.895, 6.042], [1.041, 2.337, 10.644], [8.075, 9.598, 15.065], [1.92, 6.02, 6.847], [4.563, 8.34, 8.48], [9.835, 2.453, 12.788], [1.916, 9.595, 5.598], [2.853, 4.708, 9.301], [0.292, 7.362, 5.473], [4.497, 9.687, 13.042], [8.419, 2.828, 12.066], [8.717, 0.44, 6.174], [3.476, 9.358, 6.048], [0.119, 4.393, 5.89], [10.071, 3.192, 6.885], [0.438, 1.581, 11.948], [9.642, 1.796, 6.172], [0.574, 0.648, 8.672], [3.296, 8.851, 12.335], [4.828, 5.207, 12.593], [7.746, 3.949, 13.013], [8.234, 5.179, 7.786], [10.025, 0.387, 11.397], [5.866, 0.78, 7.675], [5.83, 6.169, 21.959], [9.758, 5.064, 14.319], [4.081, 7.282, 21.668], [7.074, 7.805, 15.296], [5.829, 4.796, 23.431], [2.36, 7.515, 18.271], [0.582, 3.505, 23.059], [5.925, 0.38, 19.809], [2.332, 4.796, 23.43], [6.051, 3.071, 19.718], [7.581, 8.755, 23.055], [4.523, 4.169, 19.39], [0.584, 10.01, 21.472], [7.862, 9.476, 11.896], [5.721, 7.309, 18.232], [2.47, 3.79, 18.882], [2.33, 6.169, 21.956], [2.33, 10.046, 23.431], [9.331, 0.922, 21.955], [9.331, 4.798, 23.432], [2.331, 2.355, 23.486], [5.831, 7.605, 23.484], [9.019, 7.402, 18.356], [0.582, 4.76, 21.475], [0.291, 5.927, 15.757], [9.518, 6.106, 19.692], [5.556, 5.882, 19.615], [4.73, 3.507, 17.434], [7.767, 0.485, 18.05], [7.579, 4.76, 21.476], [7.581, 3.505, 23.059], [1.698, 9.417, 18.324], [9.331, 2.357, 23.483], [2.33, 7.605, 23.482], [4.081, 2.034, 21.668], [9.331, 7.608, 23.483], [7.424, 6.772, 17.082], [2.24, 5.757, 15.346], [7.17, 8.309, 19.153], [7.579, 10.01, 21.471], [0.197, 10.121, 15.291], [9.097, 0.887, 19.954], [6.308, 1.374, 15.779], [2.355, 0.838, 19.869], [7.58, 7.285, 21.667], [2.064, 6.28, 19.761], [5.123, 6.725, 15.019], [5.112, 10.374, 15.804], [2.729, 8.491, 16.084], [5.851, 8.77, 16.692], [0.433, 10.633, 19.341], [5.83, 0.919, 21.958], [0.271, 0.953, 17.531], [3.841, 6.397, 17.389], [9.33, 10.048, 23.425], [0.582, 8.755, 23.055], [4.08, 10.007, 21.474], [0.582, 2.037, 21.668], [7.863, 2.43, 19.134], [0.554, 4.636, 19.26], [4.082, 4.758, 21.473], [5.832, 2.355, 23.484], [5.832, 10.046, 23.43], [4.081, 8.753, 23.057], [0.421, 7.082, 17.532], [7.581, 2.036, 21.667], [2.33, 0.92, 21.959], [1.733, 10.445, 16.462], [0.58, 7.285, 21.666], [4.071, 10.391, 19.305], [9.33, 6.17, 21.959], [4.082, 3.504, 23.057], [7.719, 9.969, 19.562], [7.34, 6.291, 13.864], [2.763, 1.682, 13.966], [5.951, 4.095, 15.099], [9.538, 9.118, 19.129], [2.672, 3.758, 16.667], [2.259, 6.95, 10.688], [8.648, 0.951, 16.266], [1.584, 1.092, 12.908], [3.817, 0.244, 14.15], [2.268, 1.822, 15.661], [0.554, 4.5, 17.126], [3.848, 0.317, 17.292], [9.592, 3.378, 19.381], [6.158, 3.077, 16.4], [7.743, 2.969, 17.217], [5.729, 5.37, 14.042], [9.686, 8.965, 14.494], [4.134, 8.45, 18.99], [3.535, 6.954, 15.679]]}, "notes_on_the_results": {"known_limit": "Where our DFT code holds a lanthanide's 4f shell in the core, it uses pslibrary's PAW files with an added f projector. That projector was set by agreement with VASP, so a repeat in VASP isn't wholly independent. "}, "run_times": ["melt and quench of 2 cells with the learned potential PET-MAD, 64 runs (164 atoms): 3,241 to 6,886 s each on 4 vCPUs (AMD EPYC, Intel Xeon).", "r²SCAN relaxation in our DFT code, 128 runs (164 atoms): 120 to 968 s each on 16 vCPUs (AMD EPYC, Intel Xeon).", "HSE06 single point in our DFT code, 4 runs (164 atoms): 566 to 756 s each on 16 vCPUs (AMD EPYC, Intel Xeon)."]}